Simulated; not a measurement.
{"formula": "Ni3P", "space_group": "I-4", "property": "a calculation that gave no result", "of": {"calculation": "the Boltzmann equation for a metal", "settings": {"spin-orbit": false, "functional": "PBEsol"}}, "method": {"name": "An attempt at harmonic phonons and their coupling to the electrons by linear response in PBEsol, without spin–orbit coupling, and then at the Boltzmann equation", "program": "dft"}, "structure": {"cell": {"a": 8.866, "c": 4.328}, "sites": [["Ni", "8g", 0.0327, 0.1344, 0.2264], ["Ni", "8g", 0.0768, 0.6118, 0.0084], ["Ni", "8g", 0.1675, 0.7204, 0.4953], ["P", "8g", 0.0487, 0.2149, 0.7309]], "relaxed_in": "r²SCAN", "starting_structure": "a measured one from the Crystallography Open Database"}, "ground_state": {"method": "r²SCAN", "program": "dft", "energy_above_hull_meV_per_atom": 0, "magnetic_order": "none"}, "notes_on_the_results": {"notes": ["No value is given. The calculation needed more memory than a run is given here. For the linear response, the crystal was first relaxed again in PBEsol, where its volume is 0.8% smaller. It's in PBEsol since the DFT code's linear response in r²SCAN could have outlasted the time that we give a run."]}, "run_times": {"this_calculation": ["PBEsol single point, 2 runs (16 atoms): 10 s (81 k-points) and 40 s (648 k-points) on 4 vCPUs (AMD EPYC).", "PBEsol relaxation (16 atoms, 320 k-points, 5 steps): 15 s on 16 vCPUs (AMD EPYC).", "PBEsol DFPT electron–phonon coupling with its ground state, Boltzmann resistivity and Eliashberg equations, out of memory (16 atoms, 9×9×9 k-mesh, 3×3×3 q-mesh): 16 h on 60 vCPUs (Intel Xeon).", "Together these used 934 vCPU-hours."]}}